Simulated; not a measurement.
{"formula": "CaAl12O19", "space_group": "P6_3mc", "property": "phonon spectrum", "method": {"name": "harmonic phonons by finite displacements in r²SCAN", "program": "The DFT code for the forces and phonopy 4.13 for the interpolation, with our own scripts for the force constants and sums", "known_error": "In our tests of r²SCAN on insulators without moments, the highest optical frequency at Γ, without any longitudinal shift, was typically 1.3% from the measured one (91 crystals) and the entropy at 298 K 1.2% (62), with nine in ten within about 6 and 4%, but one soft polar mode was 30% too low."}, "notes": ["The force constants are from frozen waves at 4 distinct wavevectors, on a superlattice that is at least 11 Å across.", "The LO–TO splitting is from Born charges and ε∞ found by perturbation theory with r²SCAN.", "The optical frequencies at Γ are without the shift of the longitudinal modes.", "The sums over the modes are given whether or not the crystal survives to each temperature, and leave out anharmonicity and thermal expansion.", "An instability between the calculated wavevectors could be missed, as could a weak one to a uniform strain.", "The Debye temperature is that of a Debye spectrum with the same mean frequency, and can lie far from the usual one, which rests on the sound waves.", "The dispersion's lines are in the reciprocal axes of the conventional cell, and run from Γ up to the wave that doubles the primitive cell. A point with * is interpolated, which is least sure for the lowest branches, and can make a real mode imaginary. At ζ = 0 the longitudinal modes have their shift for that direction. Only the lowest and the highest modes are listed, and … stands for the rest.", "The remaining notes are on the crystal's structure and ground state.", "The gap in r²SCAN is typically 20 to 30% too narrow, by our tests."], "values": {"has_imaginary_modes": false, "highest_frequency_cm-1": 923, "optical_frequencies_at_gamma_cm-1": [68, 68, 79, 79, 83, 84, 84, 102, 102, 114, 134, 134, 142, 144, 151, 168, 184, 185, 185, 207, 207, 223, 223, 234, 234, 238, 242, 255, 257, 259, 273, 273, 276, 276, 279, 284, 284, 288, 288, 319, 319, 319, 322, 322, 322, 325, 325, 326, 330, 330, 332, 332, 335, 335, 338, 338, 344, 344, 348, 348, 349, 349, 349, 349, 357, 357, 374, 374, 379, 379, 389, 391, 391, 394, 394, 395, 395, 435, 435, 437, 440, 440, 442, 442, 442, 447, 452, 456, 456, 456, 456, 461, 461, 467, 467, 476, 490, 490, 499, 507, 516, 516, 525, 525, 530, 530, 531, 531, 539, 550, 556, 556, 556, 556, 568, 576, 576, 583, 583, 584, 584, 586, 610, 610, 612, 612, 621, 621, 625, 625, 629, 629, 629, 629, 630, 630, 639, 641, 641, 648, 664, 669, 675, 681, 681, 681, 681, 683, 690, 690, 690, 690, 691, 696, 696, 697, 697, 705, 706, 706, 706, 706, 708, 737, 737, 740, 740, 742, 742, 746, 746, 755, 765, 765, 776, 776, 777, 777, 786, 786, 809, 811, 827, 832, 845, 850, 871, 876, 893], "highest_longitudinal_frequency_at_gamma_cm-1": 923, "frequencies_at_zone_boundary_cm-1": {"A": [40, 40, 40, 40, 61, 61, 84, 84, 84, 84, 120, 120, 120, 120, 121, 121, 143, 143, 196, 196, 196, 196, 208, 208, 230, 230, 230, 230, 240, 240, 256, 256, 268, 268, 275, 275, 275, 275, 286, 286, 286, 286, 316, 316, 321, 321, 321, 321, 327, 327, 327, 327, 332, 332, 337, 337, 337, 337, 345, 345, 348, 348, 348, 348, 351, 351, 351, 351, 372, 372, 377, 377, 377, 377, 393, 393, 393, 393, 394, 394, 439, 439, 439, 439, 442, 442, 447, 447, 447, 447, 456, 456, 456, 456, 460, 460, 482, 482, 482, 482, 501, 501, 519, 519, 519, 519, 532, 532, 532, 532, 545, 545, 556, 556, 556, 556, 566, 566, 577, 577, 584, 584, 584, 584, 611, 611, 611, 611, 623, 623, 623, 623, 629, 629, 629, 629, 630, 630, 641, 641, 642, 642, 663, 663, 676, 676, 681, 681, 681, 681, 687, 687, 690, 690, 690, 690, 697, 697, 697, 697, 706, 706, 706, 706, 708, 708, 738, 738, 738, 738, 744, 744, 744, 744, 765, 765, 776, 776, 776, 776, 786, 786, 810, 810, 830, 830, 847, 847, 873, 873, 892, 892], "M": [67, 68, 104, 109, 119, 126, 151, 152, 154, 159, 181, 188, 190, 197, 204, 205, 216, 216, 216, 218, 225, 230, 231, 234, 243, 248, 248, 260, 261, 275, 279, 281, 288, 292, 296, 302, 307, 309, 312, 312, 314, 315, 321, 322, 326, 327, 328, 333, 334, 335, 347, 347, 348, 353, 354, 355, 358, 359, 363, 364, 364, 368, 370, 372, 376, 378, 381, 382, 382, 385, 392, 393, 399, 401, 401, 410, 411, 420, 420, 423, 426, 427, 431, 433, 436, 441, 442, 444, 449, 451, 453, 454, 458, 462, 463, 464, 465, 466, 472, 475, 477, 480, 483, 483, 496, 499, 502, 514, 517, 519, 520, 521, 522, 531, 535, 540, 540, 541, 550, 551, 552, 558, 560, 570, 580, 585, 590, 591, 593, 593, 603, 608, 608, 611, 615, 620, 624, 629, 629, 630, 641, 643, 645, 649, 656, 656, 662, 664, 665, 666, 676, 677, 690, 691, 691, 692, 702, 704, 707, 708, 710, 711, 714, 717, 724, 724, 733, 738, 738, 739, 744, 754, 758, 759, 767, 770, 777, 777, 788, 796, 801, 807, 817, 817, 832, 836, 849, 854, 882, 888, 917, 920], "L": [68, 68, 107, 107, 122, 122, 152, 152, 155, 155, 189, 189, 189, 189, 205, 205, 216, 216, 222, 222, 223, 223, 231, 231, 248, 248, 253, 253, 266, 266, 280, 280, 289, 289, 299, 299, 311, 311, 312, 312, 317, 317, 324, 324, 326, 326, 330, 330, 333, 333, 346, 346, 347, 347, 357, 357, 358, 358, 359, 359, 368, 368, 374, 374, 379, 379, 381, 381, 384, 384, 394, 394, 400, 400, 405, 405, 411, 411, 423, 423, 428, 428, 431, 431, 439, 439, 444, 444, 448, 448, 455, 455, 458, 458, 463, 463, 468, 468, 476, 476, 477, 477, 483, 483, 496, 496, 508, 508, 518, 518, 521, 521, 528, 528, 538, 538, 540, 540, 549, 549, 559, 559, 561, 561, 582, 582, 593, 593, 596, 596, 603, 603, 608, 608, 618, 618, 628, 628, 629, 629, 642, 642, 647, 647, 656, 656, 663, 663, 665, 665, 676, 676, 691, 691, 692, 692, 703, 703, 707, 707, 712, 712, 714, 714, 724, 724, 735, 735, 739, 739, 750, 750, 759, 759, 767, 767, 777, 777, 793, 793, 804, 804, 816, 816, 835, 835, 850, 850, 886, 886, 918, 918]}, "dispersion_cm-1": {"(ζ, 0, 0)": {"ζ = 0": [0, 0, 0, 68, 68, 79, 79, 83, 84, 102, 102, 114, 114, 134, 135, 142, 144, 151, 168, 184, "…", 850, 871, 876, 893, 923], "ζ = 1/4*": [63, 70, 82, 89, 106, 110, 121, 124, 126, 131, 136, 153, 165, 167, 175, "…", 854, 877, 879, 905, 919], "ζ = 1/2": [67, 68, 104, 109, 119, 126, 151, 152, 154, 159, 181, 188, 190, 197, 204, "…", 854, 882, 888, 917, 920]}, "(ζ, ζ, 0)": {"ζ = 0": [0, 0, 0, 68, 68, 79, 79, 83, 84, 102, 102, 114, 114, 134, 135, 142, 144, 151, 168, 184, "…", 850, 871, 876, 893, 923], "ζ = 1/3*": [88, 98, 110, 110, 111, 111, 147, 150, 196, 196, 196, 196, 210, 210, 216, 216, 223, 228, 228, 249, 253, "…", 836, 843, 881, 884, 917, 917], "ζ = 1/2": [67, 68, 104, 109, 119, 126, 151, 152, 154, 159, 181, 188, 190, 197, 204, "…", 854, 882, 888, 917, 920]}, "(0, 0, ζ)": {"ζ = 0": [0, 0, 0, 68, 68, 79, 79, 83, 84, 84, 102, 102, 115, 134, 134, 142, 144, 151, 168, 185, 185, 207, 207, 223, 223, "…", 850, 871, 875, 892, 893], "ζ = 1/4*": [20, 20, 32, 58, 58, 78, 82, 82, 84, 84, 108, 108, 116, 130, 130, 134, 142, 143, 187, 189, 189, 203, 203, "…", 849, 872, 874, 892, 893], "ζ = 1/2": [40, 40, 40, 40, 61, 61, 84, 84, 84, 84, 120, 120, 120, 120, 121, 121, 143, 143, 196, 196, 196, 196, 208, 208, 230, 230, 230, 230, 240, 240, 256, 256, 268, 268, 275, 275, 275, 275, 286, 286, 286, 286, 316, 316, "…", 810, 810, 830, 830, 847, 847, 873, 873, 892, 892]}}, "density_of_states": {"bin_width_cm-1": 50, "percent_of_modes": [0, 2, 3, 3, 5, 7, 9, 9, 8, 7, 7, 6, 7, 8, 7, 5, 4, 1, 1]}, "mean_frequency_cm-1": 484, "mean_frequency_by_element_cm-1": {"Ca": 129, "Al": 445, "O": 527}, "debye_temperature_of_the_mean_frequency_K": 928, "widest_gap_cm-1": 17, "branch_groups": [{"branches": 188, "range_cm-1": [0, 854], "kinetic_energy_percent": {"O": 59, "Al": 38}}, {"branches": 4, "range_cm-1": [871, 923], "kinetic_energy_percent": {"O": 67, "Al": 32}}], "zero_point_energy_meV_per_atom": 90.0, "vibrational_free_energy_meV_per_atom": {"50 K": 90, "100 K": 89, "200 K": 85, "298 K": 76, "600 K": 15, "1000 K": -117}, "vibrational_entropy_J_per_K_mol_atoms": {"50 K": 0.3, "100 K": 1.8, "200 K": 6.6, "298 K": 12.1, "600 K": 25.7, "1000 K": 37.4}, "isochoric_heat_capacity_J_per_K_mol_atoms": {"50 K": 0.9, "100 K": 3.8, "200 K": 11.0, "298 K": 16.1, "600 K": 22.0, "1000 K": 23.8}, "isochoric_specific_heat_at_298_K_J_per_g_K": 0.77, "mean_on_site_force_constant_N_per_m": {"Ca": 60, "Al": 371, "O": 297}, "rms_displacement_along_one_axis_at_298_K_Å": {"Ca": 0.133, "Al": 0.059, "O": 0.065}, "rms_displacement_along_one_axis_at_0_K_Å": {"Ca": 0.063, "Al": 0.042, "O": 0.05}, "rms_displacement_by_axis_at_298_K_Å": {"Ca": {"c": 0.119, "perpendicular to c": 0.14}, "Al": {"c": 0.066, "perpendicular to c": 0.055}, "O": {"c": 0.066, "perpendicular to c": 0.065}}}, "measured": ["Measured on CaAl12O19 (hibonite, P63/mmc): standard entropy 388.91 J/(mol K) (298 K).", "Measured on CaAl12O19 (hibonite, P63/mmc): standard entropy 388.91 J/(mol K), or 12.153 J/(K·mol of atoms) (298 K)."], "structure": {"cell": {"a": 5.557, "c": 21.905}, "sites": [["Ca", "2b", "1/3", "2/3", 0.0007], ["Al", "2a", 0, 0, 0.0143], ["Al", "2a", 0, 0, 0.2553], ["Al", "2b", "1/3", "2/3", 0.2832], ["Al", "2b", "1/3", "2/3", 0.4466], ["Al", "2b", "1/3", "2/3", 0.5644], ["Al", "2b", "1/3", "2/3", 0.7271], ["Al", "6c", 0.1677, 0.8323, 0.8645], ["Al", "6c", 0.1693, 0.8307, 0.1463], ["O", "2a", 0, 0, 0.1048], ["O", "2a", 0, 0, 0.4027], ["O", "2b", "1/3", "2/3", 0.2005], ["O", "2b", "1/3", "2/3", 0.8097], ["O", "6c", 0.1547, 0.8453, 0.7026], ["O", "6c", 0.1556, 0.8444, 0.3067], ["O", "6c", 0.1811, 0.8189, 0.5059], ["O", "6c", 0.4965, 0.5035, 0.9047], ["O", "6c", 0.497, 0.503, 0.1064]], "relaxed_in": "r²SCAN", "starting_structure": "a calculated one from the Alexandria database"}, "ground_state": {"method": "r²SCAN", "program": "dft", "energy_above_hull_meV_per_atom": 2, "magnetic_order": "none"}, "notes_on_the_results": {"notes": ["The zone's boundary is listed only where a wave doubles the cell. The softest mode there has 48% of its kinetic energy on Al and 44% on O, and moves the atoms mostly perpendicular to c. Ca moves furthest."]}, "run_times": {"this_property": ["r²SCAN single point (64 atoms, 32 k-points): 48 s on 4 vCPUs (AMD EPYC).", "r²SCAN single point, 189 runs: from 18 s (64 atoms, 32 k-points) to 69 s (128 atoms, 16 k-points) on 16 vCPUs (AMD EPYC), summing to 2.3 h.", "r²SCAN DFPT permittivity and Born charges with their ground state (64 atoms, 32 k-points, further k-points of its own for the field's response): 37 s on 16 vCPUs (AMD EPYC).", "phonopy, phonon spectrum and thermal properties from given force constants (64 atoms): 17 s on 4 vCPUs (AMD EPYC).", "phonopy, phonon density of states from given force constants (64 atoms): 8 s on 4 vCPUs (AMD EPYC).", "phonopy, phonon dispersion from given force constants (64 atoms): 3 s on 4 vCPUs (AMD EPYC).", "Together these used 37 vCPU-hours."]}}